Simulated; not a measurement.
{"formula": "Cs4UGe8O20", "space_group": "P2_1/c", "property": "Bader charges", "method": {"name": "r²SCAN+U (U = 1 eV on uranium), with Bader's analysis of the density", "program": "our DFT code", "known_error": "In our tests on over 100 crystals, our DFT code's and VASP's mean charges of an element differed by 0.01 e in the median, and by about 0.3 e at most, in perchlorates, where our DFT code's match a calculation with all the electrons."}, "notes": ["A Bader charge is not an oxidation state: in a salt it's usually smaller, and in an alloy it also counts how the atoms share the space.", "Our own script averages the atoms' charges, and gives any maximum of the density on a bond between two like atoms of a non-metal or metalloid to those atoms.", "The values leave out spin–orbit coupling.", "The remaining notes are on the crystal's structure and ground state.", "The ground state's moments on uranium are the spins alone, without the orbital moments that spin–orbit coupling brings. The real moments on uranium, and their order, may be quite different, or they may vanish.", "In our tests on UO₂, CeO₂ and CeF₃, the gap in r²SCAN+U was about 1 to 3 eV too narrow (against the measured gaps in Chen and Kaltsoyannis, J. Phys. Chem. C 126, 11426, 2022; Lukens et al., Chemical Science, 2023; and Itoh et al., Journal of Luminescence, 2009).", "With spin–orbit coupling a gap in r²SCAN+U is usually too narrow, so it needn't be nearer the real one than the gap without.", "r²SCAN+U can choose the wrong magnetic order, or give one to a crystal that really has none."], "caution": "The crystal's structure or ground state is in some doubt; see the notes after the results.", "values": {"mean_charges_e": {"Cs": 0.9, "U": 2.71, "Ge": 2.48, "O": -1.31}, "mean_basin_volumes_Å3": {"Cs": 38.3, "U": 17.2, "Ge": 7.7, "O": 16.9}}, "structure": {"cell": {"a": 7.483, "b": 12.467, "c": 14.342, "beta": 121.3}, "sites": [["Cs", "4e", 0.3079, 0.0581, 0.8223], ["Cs", "4e", 0.335, 0.0776, 0.3309], ["U", "2a", 0, 0, 0], ["Ge", "4e", 0.036, 0.608, 0.003], ["Ge", "4e", 0.2057, 0.7297, 0.4012], ["Ge", "4e", 0.2457, 0.7235, 0.6956], ["Ge", "4e", 0.3568, 0.2372, 0.0743], ["O", "4e", 0.0669, 0.6531, 0.8913], ["O", "4e", 0.1357, 0.6106, 0.4335], ["O", "4e", 0.1436, 0.1878, 0.478], ["O", "4e", 0.1297, 0.5991, 0.6527], ["O", "4e", 0.1467, 0.7041, 0.2656], ["O", "4e", 0.1661, 0.0056, 0.5873], ["O", "4e", 0.2583, 0.6994, 0.0984], ["O", "4e", 0.2979, 0.1051, 0.0817], ["O", "4e", 0.479, 0.7505, 0.981], ["O", "4e", 0.4841, 0.1996, 0.7035]], "relaxed_in": "r²SCAN+U (U = 1 eV on uranium)", "starting_structure": "a measured one from the Crystallography Open Database"}, "ground_state": {"method": "r²SCAN+U", "program": "our DFT code", "energy_above_hull_meV_per_atom": 0, "magnetic_order": "ferromagnetic", "kind_of_order_is_decided_in_this_method": false}, "notes_on_the_results": {"notes": ["The remaining notes are on the crystal's structure and ground state.", "The magnetic order is undecided, since the lowest states are too close to rank with confidence. The spins lie 7.5 Å or more apart and hardly couple, so they would be paramagnetic at all but the lowest temperatures.", "The ground state's band edges weren't searched for again with spin–orbit coupling, so its gap with that may be too wide."]}, "run_times": {"this_property": ["Our DFT code, r²SCAN+U single point with Bader charges (66 atoms, 45 k-points, spin-polarised): 4.2 min on 16 vCPUs (AMD EPYC)."]}}